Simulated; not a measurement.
{"formula": "Ba2Pd6InSn", "space_group": "C2/m", "property": "plasma frequency and Fermi velocity", "method": {"name": "r²SCAN", "program": "The DFT code and BoltzTraP2 26.3.1", "known_error": "In our tests on 28 metals, its plasma frequencies missed the measured ones by 13% in the median and were mostly too high, most of all in the magnets Fe and FeSn, at 1.7 and 2.6 times the measured."}, "notes": ["BoltzTraP2 interpolated the bands from 1876 irreducible k-points. The sums over the Fermi surface are at 300 K, without spin–orbit coupling. The plasma frequency is Drude's, unscreened. All electrons are taken to have one mean free path λ, which isn't calculated. Correlations that make electrons heavier are left out."], "structure": {"cell": {"a": 12.867, "b": 5.726, "c": 8.879, "beta": 132.92}, "sites": [["Ba", "4i", 0.2518, 0, 0.7977], ["Pd", "4i", 0.2494, 0, 0.3967], ["Pd", "8j", 0.0245, 0.2455, 0.2792], ["In", "2a", 0, 0, 0], ["Sn", "2d", 0, 0.5, 0.5]], "relaxed_in": "r²SCAN", "starting_structure": "a calculated one from the Alexandria database"}, "values": {"plasma_frequency_eV": 3.0, "rms_fermi_velocity_1e5_m_per_s": 4.77, "resistivity_times_mean_free_path_1e-16_ohm_m2": 28.2, "lowest_plasma_frequency_eV": 2.47, "highest_plasma_frequency_eV": 3.26, "resistivity_times_mean_free_path_along_best_axis_1e-16_ohm_m2": 24.1, "resistivity_times_mean_free_path_along_worst_axis_1e-16_ohm_m2": 37.9}, "ground_state": {"method": "r²SCAN", "program": "dft", "energy_above_hull_meV_per_atom": 54, "magnetic_order": "none"}, "notes_on_the_results": {"notes": ["The plasma frequency is 3.26 eV at 7° from [10−1], 3.21 along b and 2.47 at 21° from [101], with a root mean square of 3.00. On their own k-mesh, these sums have 0.36 states per eV and atom at the Fermi level.", "The resistivity times λ is 24.1 × 10⁻¹⁶ Ω m² at 6° from [10−1], 25.8 along b and 37.9 at 22° from [101], with a harmonic mean of 28.2."]}, "run_times": {"this_property": ["r²SCAN single point with band energies, 8 runs (10 atoms, 180 k-points): from 22 s (bands at 95 k-points) to 41 s (bands at 938 k-points) on 16 vCPUs (AMD EPYC), summing to 4.1 min.", "BoltzTraP2, band interpolation and Boltzmann transport, 4 runs (10 atoms, 3 bands): from 3 s (95 irreducible k-points) to 23 s (1,876 irreducible k-points) on 4 vCPUs (AMD EPYC), summing to 36 s.", "Together these used 68 vCPU-minutes."]}}